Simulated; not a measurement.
{"formula": "Li2MoO4", "space_group": "R-3", "property": "the electronic and static permittivities, Born charges and optical vibrations at Γ", "method": {"name": "the dielectric response, starting from the crystal as relaxed in HSE06+D3", "program": "our DFT code", "run_in": "HSE06+D3", "as_run": ["Our DFT code calculated the response to a field and the vibrations at Γ by perturbation theory in HSE06+D3, for the relaxed crystal. The force constants come from a coarser k-mesh than usual, and are corrected by the change that r²SCAN shows between the two."], "by_quantity": ["birefringence: HSE06+D3, of the electrons alone, at long wavelengths; in size", "refractive index: HSE06+D3, of the electrons alone, at long wavelengths"], "in_general": "Perturbation theory gives the electronic permittivity and, except in most magnets, the Born charges. Where it can't take the ground state's functional, another stands in. Harmonic vibrations give the ions' part. Against measurements, r²SCAN's electronic permittivity was typically 5% off (HSE06's 2%), at worst 31% high or 66% low, and the top frequency 3%. Across 120 crystals, r²SCAN's static permittivity was typically 4% off below 20, and 21% above. Our DFT code gives the electrons' response and force constants. A repeat uses VASP. Our own scripts take slopes where runs give only forces or Berry phases, impose symmetry and sum rules, find the modes, and apply Gonze and Lee's formulas."}, "notes": ["Our DFT code calculated the response to a field and the vibrations at Γ by perturbation theory in HSE06+D3, for the relaxed crystal. The force constants come from a coarser k-mesh than usual, and are corrected by the change that r²SCAN shows between the two."], "structure": {"cell": {"a": 14.139, "c": 9.45}, "sites": [["Li", "18f", 0.0192, 0.2115, 0.4142], ["Li", "18f", 0.0233, 0.214, 0.0846], ["Mo", "18f", 0.0193, 0.2144, 0.7494], ["O", "18f", 0.0013, 0.3281, 0.7483], ["O", "18f", 0.0875, 0.2131, 0.5951], ["O", "18f", 0.0893, 0.2144, 0.9031], ["O", "18f", 0.0978, 0.2085, 0.2498]], "relaxed_in": "HSE06+D3", "starting_structure": "a measured one from the Crystallography Open Database"}, "values": {"electronic_permittivity": 2.73, "static_permittivity": 5.2, "refractive_index": 1.652, "birefringence": 0.006, "lowest_optical_vibration_at_Γ_in_cm⁻¹": 54, "highest_vibration_at_Γ_without_the_longitudinal_shift_in_cm⁻¹": 968, "highest_vibration_at_Γ_with_the_longitudinal_shift_in_cm⁻¹": 975}, "notes_on_the_results": {"notes": ["Electronic permittivity ε∞, with the ions held: 2.72 in the plane of a and b and 2.74 along c, with a mean of 2.73. Well below the gap and above the vibrations, the mean gives a refractive index of 1.652, and the birefringence is 0.006, with the higher index for a field along c.", "Born charges in e, as means over directions, with their range over an element's sites: Li +1.16 to +1.17, Mo +3.90, O −1.57 to −1.53.", "Static permittivity, with the ions free and the cell held: 5.15 in the plane of a and b and 5.39 along c, with a mean of 5.23. Of the 2.50 that the ions add to the mean, 0.42 comes from the vibration at 459 cm⁻¹ (kinetic energy 63% Li and 36% O), 0.40 from that at 858 cm⁻¹ (80% O and 20% Mo) and 0.22 from that at 431 cm⁻¹ (64% Li and 35% O). The lowest vibration that adds 0.1 or more is at 315 cm⁻¹ (65% O, 25% Li and 10% Mo), and adds 0.15. The polar vibrations' mean frequency, weighted by what each adds and taken over inverse squares, is 372 cm⁻¹. That leaves out those under 139 cm⁻¹, which together add only 0.04.", "Optical vibrations at Γ, without the longitudinal shift, run from 54 to 968 cm⁻¹, and number 123. The lowest one's kinetic energy is 49% Mo and 47% O, and the highest one's 97% O. With the field that a long polar wave brings, the highest frequency in any direction is 975 cm⁻¹, and that vibration's kinetic energy is 83% O and 15% Mo."]}, "run_times": {"this_calculation": ["Our DFT code, HSE06+D3 DFPT Γ-point phonons with their ground state (42 atoms, 2×2×2 k-mesh): 4.8 min on 32 vCPUs (AMD EPYC).", "Our DFT code, r²SCAN DFPT Γ-point phonons with their ground state, 2 runs (42 atoms): 73 s (3×3×3 k-mesh) and 1.8 min (2×2×2 k-mesh) on 16 vCPUs.", "Our DFT code, HSE06 single point (42 atoms, 4 k-points): 18 s on 16 vCPUs (AMD EPYC).", "Our DFT code, HSE06 DFPT permittivity and Born charges with their ground state (42 atoms, 4 k-points): 10 min on 16 vCPUs (AMD EPYC).", "Together these used 6.1 vCPU-hours."]}}